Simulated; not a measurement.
{"formula": "Al2O3", "space_group": "P2/c", "property": "electric field gradients and quadrupole couplings", "method": {"name": "r²SCAN", "program": "dft", "known_error": "In our tests on 74 crystals, 83 quadrupole couplings of various elements lay typically 10% from the measured ones, and within 25% four times in five, though small ones can be far off."}, "notes": ["The gradients are for atoms at rest. Vzz is the tensor's principal value of largest size. A coupling is the size of eQVzz/h, for the isotope's tabulated quadrupole moment Q (Stone, IAEA, INDC(NDS)-0833, 2021). A site's number counts its element's sites in the structure's order.", "The remaining notes are on the crystal's structure and ground state.", "The gap in r²SCAN is typically 20 to 30% too narrow, by our tests."], "caution": "Some of these results are doubtful; see the notes after them.", "structure": {"cell": {"a": 5.603, "b": 5.603, "c": 24.011, "beta": 102.69}, "sites": [["Al", "2a", 0, 0, 0], ["Al", "2e", 0, 0.2343, 0.25], ["Al", "4g", 0.1242, 0.2421, 0.125], ["Al", "4g", 0.1703, 0.2733, 0.9201], ["Al", "4g", 0.1921, 0.2646, 0.7088], ["Al", "4g", 0.3213, 0.274, 0.579], ["Al", "4g", 0.3486, 0.0104, 0.8299], ["Al", "4g", 0.3484, 0.4821, 0.329], ["Al", "4g", 0.463, 0.2309, 0.4587], ["O", "4g", 0.078, 0.0265, 0.5819], ["O", "4g", 0.084, 0.4866, 0.588], ["O", "4g", 0.1036, 0.2359, 0.3319], ["O", "4g", 0.1154, 0.2633, 0.8374], ["O", "4g", 0.2325, 0.4813, 0.2522], ["O", "4g", 0.2329, 0.0108, 0.7524], ["O", "4g", 0.2426, 0.231, 0.9976], ["O", "4g", 0.2491, 0.2302, 0.5021], ["O", "4g", 0.4164, 0.0331, 0.9126], ["O", "4g", 0.419, 0.4976, 0.9152], ["O", "4g", 0.4226, 0.2634, 0.6652], ["O", "4g", 0.4305, 0.2363, 0.1619]], "relaxed_in": "r²SCAN", "starting_structure": "a calculated one from the Alexandria database"}, "values": {"sites": {"Al1": {"Vzz_1e21_V_per_m2": 1.52, "asymmetry": 0.66, "Vzz_axis": "towards a neighbouring O", "isotope": "27Al", "quadrupole_coupling_size_MHz": 5.38, "highest_NQR_line_MHz": 1.51}, "Al2": {"Vzz_1e21_V_per_m2": 1.52, "asymmetry": 0.64, "Vzz_axis": "towards a neighbouring O", "isotope": "27Al", "quadrupole_coupling_size_MHz": 5.39, "highest_NQR_line_MHz": 1.51}, "Al3": {"Vzz_1e21_V_per_m2": 1.71, "asymmetry": 0.33, "Vzz_axis": "at 75° to its shortest bond (to O)", "isotope": "27Al", "quadrupole_coupling_size_MHz": 6.06, "highest_NQR_line_MHz": 1.78}, "Al4": {"Vzz_1e21_V_per_m2": -1.38, "asymmetry": 0.98, "isotope": "27Al", "quadrupole_coupling_size_MHz": 4.89, "highest_NQR_line_MHz": 1.3}, "Al5": {"Vzz_1e21_V_per_m2": -1.31, "asymmetry": 1.0, "isotope": "27Al", "quadrupole_coupling_size_MHz": 4.64, "highest_NQR_line_MHz": 1.23}, "Al6": {"Vzz_1e21_V_per_m2": -1.4, "asymmetry": 0.67, "Vzz_axis": "at 43° to its shortest bond (to O)", "isotope": "27Al", "quadrupole_coupling_size_MHz": 4.95, "highest_NQR_line_MHz": 1.39}, "Al7": {"Vzz_1e21_V_per_m2": -1.38, "asymmetry": 0.95, "Vzz_axis": "at 28° to its shortest bond (to O)", "isotope": "27Al", "quadrupole_coupling_size_MHz": 4.88, "highest_NQR_line_MHz": 1.3}, "Al8": {"Vzz_1e21_V_per_m2": -1.39, "asymmetry": 0.69, "Vzz_axis": "at 43° to its shortest bond (to O)", "isotope": "27Al", "quadrupole_coupling_size_MHz": 4.93, "highest_NQR_line_MHz": 1.37}, "Al9": {"Vzz_1e21_V_per_m2": -1.32, "asymmetry": 0.98, "isotope": "27Al", "quadrupole_coupling_size_MHz": 4.67, "highest_NQR_line_MHz": 1.24}, "O1": {"Vzz_1e21_V_per_m2": 3.36, "asymmetry": 0.08, "isotope": "17O", "quadrupole_coupling_size_MHz": 2.08, "highest_NQR_line_MHz": 0.623}, "O2": {"Vzz_1e21_V_per_m2": -5.94, "asymmetry": 0.6, "isotope": "17O", "quadrupole_coupling_size_MHz": 3.68, "highest_NQR_line_MHz": 1.04}, "O3": {"Vzz_1e21_V_per_m2": 3.36, "asymmetry": 0.1, "isotope": "17O", "quadrupole_coupling_size_MHz": 2.08, "highest_NQR_line_MHz": 0.622}, "O4": {"Vzz_1e21_V_per_m2": 3.42, "asymmetry": 0.28, "isotope": "17O", "quadrupole_coupling_size_MHz": 2.12, "highest_NQR_line_MHz": 0.626}, "O5": {"Vzz_1e21_V_per_m2": -6.3, "asymmetry": 0.49, "isotope": "17O", "quadrupole_coupling_size_MHz": 3.9, "highest_NQR_line_MHz": 1.12}, "O6": {"Vzz_1e21_V_per_m2": -6.35, "asymmetry": 0.51, "isotope": "17O", "quadrupole_coupling_size_MHz": 3.93, "highest_NQR_line_MHz": 1.13}, "O7": {"Vzz_1e21_V_per_m2": -6.34, "asymmetry": 0.5, "isotope": "17O", "quadrupole_coupling_size_MHz": 3.92, "highest_NQR_line_MHz": 1.13}, "O8": {"Vzz_1e21_V_per_m2": -6.31, "asymmetry": 0.49, "isotope": "17O", "quadrupole_coupling_size_MHz": 3.91, "highest_NQR_line_MHz": 1.12}, "O9": {"Vzz_1e21_V_per_m2": 3.41, "asymmetry": 0.29, "isotope": "17O", "quadrupole_coupling_size_MHz": 2.11, "highest_NQR_line_MHz": 0.624}, "O10": {"Vzz_1e21_V_per_m2": 2.77, "asymmetry": 0.26, "isotope": "17O", "quadrupole_coupling_size_MHz": 1.71, "highest_NQR_line_MHz": 0.507}, "O11": {"Vzz_1e21_V_per_m2": 2.78, "asymmetry": 0.26, "isotope": "17O", "quadrupole_coupling_size_MHz": 1.72, "highest_NQR_line_MHz": 0.51}, "O12": {"Vzz_1e21_V_per_m2": -5.92, "asymmetry": 0.6, "isotope": "17O", "quadrupole_coupling_size_MHz": 3.67, "highest_NQR_line_MHz": 1.04}}}, "ground_state": {"method": "r²SCAN", "program": "dft", "energy_above_hull_meV_per_atom": 44, "magnetic_order": "none"}, "notes_on_the_results": {"notes": ["By Löwdin's projections, Al1's p orbital along the axis of Vzz holds 0.40 electrons, and the two across it 0.42 each on average; Al2's p orbital along the axis of Vzz holds 0.40 electrons, and the two across it 0.42 each on average; Al3's p orbital along the axis of Vzz holds 0.38 electrons, and the two across it 0.38 each on average. These counts move charge from anions to cations, so they compare only between sites with like neighbours, and to about 0.03 electron. In our tests an imbalance of under 0.2 electron followed the gradient poorly.", "Where the asymmetry is near 1, Vzz's sign and axis say little.", "The remaining notes are on the crystal's structure and ground state.", "The crystal lies 44 meV per atom above another structure of this formula, a measured one (COD 2300448) in space group R-3c."]}, "run_times": {"this_property": ["r²SCAN single point with electric field gradients (80 atoms, 50 k-points): 44 s on 16 vCPUs (Intel Xeon).", "r²SCAN single point (80 atoms, 50 k-points): 74 s on 16 vCPUs (Intel Xeon).", "Together these used 31 vCPU-minutes."]}}